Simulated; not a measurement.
{"formula": "LaCuGa2", "space_group": "Cmcm", "property": "relaxed structure and formation energy", "method": {"name": "r²SCAN", "program": "dft", "known_error": "On alloys and other crystals with few anions or none in our tests, it missed measured formation enthalpies by 0.05 eV per atom and volumes by 1.5% on average. Its competing phases and elements may have used any of our builds. Put on one zero, their energies agreed within 0.13 meV per atom in nine of ten, but about one magnetic run in fifty ended in another state."}, "notes": ["A learned potential took the relaxation's first steps, and DFT finished it. No distortion of lower symmetry was looked for, except any that an order of spins or orbitals brings, so the crystal may be unstable against one.", "The hull is built from a list of measured and predicted phases of these elements, in the same method. Most of those were relaxed by a learned potential and then loosely by DFT, which in a few left the potential's cell as it was.", "In our tests the cohesive energies of 22 transition metals missed by 0.4 eV per atom on average, and a compound carries its elements' errors in proportion.", "The states at the Fermi level are averaged over about 0.1 eV.", "The formation energy is relative to double hcp La, fcc Cu and α-Ga."], "values": {"formation_energy_eV_per_atom": -0.505, "energy_above_hull_meV_per_atom": 109, "cohesive_energy_eV_per_atom": 3.88, "band_gap_eV": 0.0, "states_at_fermi_level_per_eV_per_atom": 0.31, "unenhanced_sommerfeld_coefficient_mJ_per_K2_per_mol_of_atoms": 0.74, "density_g_per_cm3": 7.23, "volume_Å3_per_atom": 19.62, "magnetic_order": "none", "dimensions_of_bonding": 3, "is_polar": false, "nearest_neighbours_Å": {"Ga–Ga": 2.55, "Cu–Ga": 2.72, "La–Ga": 3.07}, "neighbours": {"La": "10 Ga (4 at 3.07, 2 at 3.15 and 4 at 3.49 Å), 5 Cu (2 at 3.08, 1 at 3.11 and 2 at 3.48 Å) and 2 La at 3.89 Å", "Cu": "6 Ga (2 at 2.72 and 4 at 2.75 Å) and 5 La (2 at 3.08, 1 at 3.11 and 2 at 3.48 Å)", "Ga": "2 Ga at 2.55 and 2.66 Å, 3 Cu (1 at 2.72 and 2 at 2.75 Å) and 5 La (2 at 3.07, 1 at 3.15 and 2 at 3.49 Å)"}, "lowest_mixture_of_other_formulas": [{"formula": "LaGa2", "space_group": "P6/mmm", "share_of_atoms": 0.75, "formation_energy_eV_per_atom": -0.819, "structure_is_from": "the Materials Project"}, {"formula": "Cu", "share_of_atoms": 0.25}], "energy_above_that_mixture_meV_per_atom": 109}, "structure": {"cell": {"a": 4.59, "b": 10.34, "c": 6.615}, "sites": [["La", "4c", 0, 0.0986, 0.25], ["Cu", "4c", 0, 0.7978, 0.25], ["Ga", "8f", 0, 0.3767, 0.057]], "relaxed_in": "r²SCAN", "before_relaxation": {"source": "a calculated one from the Alexandria database", "space_group": "Cmcm", "cell": {"a": 4.6, "b": 10.391, "c": 6.688}, "sites": [["La", "4c", 0, 0.0967, 0.25], ["Cu", "4c", 0, 0.7977, 0.25], ["Ga", "8f", 0, 0.3754, 0.0561]]}}, "notes_on_the_results": {"notes": ["Another structure of this formula, one from OQMD in space group Cmmm, lies 69 meV per atom below the crystal. That structure has a formation energy of −0.574 eV per atom and 20.4 Å³ per atom, and is listed with 8 atoms in its primitive cell. On its own mesh of k-points, that structure's gap is zero in r²SCAN.", "No lower state came from starting with parallel or opposed spins."]}, "run_times": {"relaxation_and_ground_state": ["The learned potential PET-MAD, first guess at the structure, which DFT may not use (8 atoms): 9 s on 4 vCPUs (AMD EPYC).", "r²SCAN single point, 7 runs (8 atoms): from 10 s (240 k-points, light settings) to 32 s (240 k-points, spin-polarised, light settings) on 4 vCPUs (Intel Xeon), summing to 2.4 min.", "r²SCAN single point, 4 runs (16 atoms, 120 k-points, spin-polarised, light settings): 8 to 30 s each on 16 vCPUs, summing to 75 s.", "r²SCAN relaxation, 2 runs (8 atoms): 7 s (240 k-points, 7 steps) and 18 s (576 k-points, 4 steps) on 16 vCPUs.", "r²SCAN single point with band energies (8 atoms, 300 k-points, bands at 262 k-points): 15 s on 16 vCPUs (Intel Xeon).", "Together these used 41 vCPU-minutes."]}}